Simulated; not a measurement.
{"formula": "AgPd(IO3)3", "space_group": "P-1", "property": "relaxed structure and ground state", "method": {"name": "BEEF-vdW", "program": "VASP 6.6.1", "in_general": "The crystal is relaxed with density functional theory in VASP, a plane-wave PAW code, using BEEF-vdW, a nonlocal van der Waals functional that was trained on molecules, solids and surfaces, with spin. DFT starts from a learned potential's guess (PET-MAD or PET-OMat) where that lies near the starting structure, and from the starting structure too where the guess goes far. A few collinear magnetic orders are tried wherever a moment survives, and the relaxation keeps the starting symmetry unless such an order lowers it. All this is at 0 K, for perfectly ordered crystals, without zero-point energy, spin–orbit coupling or a Hubbard U. VASP gives the energies, forces and stresses, and our own optimiser moves the atoms and the cell, with the stress corrected for the finite cutoff."}, "structure": {"cell": {"a": 7.474, "b": 8.533, "c": 8.914, "alpha": 62.95, "beta": 76.67, "gamma": 82.86}, "sites": [["Ag", "2i", 0.3284, 0.1454, 0.1683], ["Pd", "1a", 0, 0, 0], ["Pd", "1b", 0, 0, 0.5], ["I", "2i", 0.257, 0.6586, 0.7619], ["I", "2i", 0.267, 0.2141, 0.5983], ["I", "2i", 0.3089, 0.7177, 0.2086], ["O", "2i", 0.0782, 0.2185, 0.7766], ["O", "2i", 0.1078, 0.8672, 0.7175], ["O", "2i", 0.1166, 0.2274, 0.4505], ["O", "2i", 0.2159, 0.5784, -0.0089], ["O", "2i", 0.2721, 0.9309, 0.0169], ["O", "2i", 0.307, 0.445, 0.5069], ["O", "2i", 0.3451, 0.8242, 0.3372], ["O", "2i", 0.4525, 0.3258, 0.8732], ["O", "2i", 0.4798, 0.7658, 0.6856]], "relaxed_in": "BEEF-vdW", "starting_structure": "a measured one from the Crystallography Open Database", "before_relaxation": {"space_group": "P-1", "cell": {"a": 7.315, "b": 7.991, "c": 8.575, "alpha": 63.75, "beta": 76.59, "gamma": 82.27}, "sites": [["Ag", "2i", 0.3167, 0.1786, 0.1575], ["Pd", "1a", 0, 0, 0], ["Pd", "1b", 0, 0, 0.5], ["I", "2i", 0.2465, 0.644, 0.768], ["I", "2i", 0.2798, 0.2091, 0.603], ["I", "2i", 0.3058, 0.7156, 0.2144], ["O", "2i", 0.0791, 0.2238, 0.7721], ["O", "2i", 0.0894, 0.8586, 0.731], ["O", "2i", 0.1405, 0.2263, 0.4422], ["O", "2i", 0.2136, 0.5601, 0.0035], ["O", "2i", 0.2738, 0.9311, 0.0134], ["O", "2i", 0.3214, 0.4513, 0.5092], ["O", "2i", 0.325, 0.8335, 0.3455], ["O", "2i", 0.4461, 0.3266, 0.8576], ["O", "2i", 0.4625, 0.7641, 0.6871]]}}, "values": {"volume_Å3_per_atom": 17.59, "density_g_per_cm3": 4.98, "formation_energy_eV_per_atom": -0.284, "band_gap_eV": 1.54, "least_direct_gap_eV": 1.54, "magnetic_order": "none"}, "measured": ["Measured at 173 K: a = 7.315 Å, b = 7.991 Å, c = 8.575 Å, α = 63.75°, β = 76.59° and γ = 82.27° (Sun et al., Inorganic Chemistry, 2010; COD 4316839). The relaxed volume is 12.7% larger. In the measured cell, the relaxed fractional coordinates put every atom within 0.25 Å of its measured place."], "notes_on_the_results": {"notes": ["Relaxed AgPd(IO₃)₃: space group P-1, 28 atoms in the primitive cell, 17.59 Å³ per atom, 4.98 g/cm³", "Neighbours: Ag has 5 O (3 at 2.39 to 2.52 and 2 at 2.84 to 2.97 Å) [2 more O at 3.18 to 3.21 Å]. Pd1 and Pd2 have 4 O at 2.04 to 2.07 Å [PdO₄ square]. I1, I2 and I3 have 3 O at 1.79 to 1.91 Å [IO₃ trigonal pyramid]. O1 and O2 have 1 I at 1.88 to 1.91 Å and 1 Pd at 2.04 to 2.05 Å (I–O–Pd 123°). O3 and O5 have 1 I at 1.88 to 1.89 Å, 1 Pd at 2.05 to 2.07 Å (I–O–Pd 115 to 117°) and 1 Ag at 2.84 to 2.97 Å. O4 and O6 have 1 I at 1.79 to 1.80 Å. O7, O8 and O9 have 1 I at 1.82 to 1.83 Å and 1 Ag at 2.39 to 2.52 Å (I–O–Ag 109 to 132°). The shortest Ag–Pd distance is 3.22 Å.", "The strongest bonds, judged by their lengths, form layers, and the shortest contact between those is I–O at 2.62 Å.", "Formation energy: −0.284 eV per atom, from fcc Ag (space group Fm-3m), fcc Pd (space group Fm-3m, ferromagnetic in BEEF-vdW, unlike the real metal), solid I₂ (space group Cmce) and O₂ molecules.", "Magnetism: no moments survive from a start with parallel spins.", "Band gap (BEEF-vdW): 1.54 eV, direct, at the zone-boundary point k = (0.5, 0, 0.5). The valence bands are as high at the zone-boundary point k = (0, 0.5, 0), to within 0.01 eV. Here k is in the reciprocal axes of the conventional cell."]}, "run_times": {"this_calculation": ["The learned potential PET-MAD, first guess at the structure, which DFT may not use (28 atoms): 18 s on 4 vCPUs (Intel Xeon).", "VASP, BEEF-vdW single point (28 atoms, 12 k-points, spin-polarised, light settings): 2.8 min on 32 vCPUs (AMD EPYC).", "The learned potential PET-OMat, finite-difference Hessian to precondition DFT's relaxation, 3 runs (28 atoms): 12 to 13 s each on 4 vCPUs, summing to 37 s.", "VASP, BEEF-vdW relaxation, 3 runs (28 atoms): from 17 min (12 k-points, 8 steps) to 26 min (48 k-points, 3 steps) on 32 vCPUs, summing to 64 min.", "VASP, BEEF-vdW single point with band energies (28 atoms, 3×3×3 k-mesh, bands at 152 k-points): 20 min on 32 vCPUs (AMD EPYC).", "Together these used 47 vCPU-hours."]}}